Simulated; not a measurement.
{"formula": "Cs4KLiGa2F12", "space_group": "R-3m", "property": "phonon spectrum", "method": {"name": "harmonic phonons by finite displacements in r²SCAN", "program": "The DFT code for the forces and phonopy 4.13 for the interpolation, with our own scripts for the force constants and sums", "known_error": "In our tests of r²SCAN on insulators without moments, the highest optical frequency at Γ, without any longitudinal shift, was typically 1.3% from the measured one (91 crystals) and the entropy at 298 K 1.2% (62), with nine in ten within about 6 and 4%, but one soft polar mode was 30% too low."}, "notes": ["The force constants are from frozen waves at 4 distinct wavevectors, on a superlattice that is at least 12 Å across.", "The LO–TO splitting is from Born charges and ε∞ found by perturbation theory with r²SCAN.", "The optical frequencies at Γ are without the shift of the longitudinal modes.", "The sums over the modes are given whether or not the crystal survives to each temperature, and leave out anharmonicity and thermal expansion.", "An instability between the calculated wavevectors could be missed, as could a weak one to a uniform strain.", "The Debye temperature is that of a Debye spectrum with the same mean frequency, and can lie far from the usual one, which rests on the sound waves.", "The dispersion's lines are in the reciprocal axes of the conventional cell, and run from Γ up to the wave that doubles the primitive cell. A point with * is interpolated, which is least sure for the lowest branches, and can make a real mode imaginary. At ζ = 0 the longitudinal modes have their shift for that direction.", "Wavevectors q are in the reciprocal axes of the conventional cell.", "The remaining notes are on the crystal's structure and ground state.", "The gap of a halide in r²SCAN is typically 25 to 35% too narrow, by our tests."], "structure": {"cell": {"a": 6.311, "c": 30.552}, "sites": [["Cs", "6c", 0, 0, 0.1331], ["Cs", "6c", 0, 0, 0.2862], ["K", "3a", 0, 0, 0], ["Li", "3b", 0, 0, 0.5], ["Ga", "6c", 0, 0, 0.416], ["F", "18h", 0.1369, 0.8631, 0.4556], ["F", "18h", 0.143, 0.857, 0.6181]], "relaxed_in": "r²SCAN", "starting_structure": "a calculated one from the Materials Project"}, "values": {"has_imaginary_modes": false, "highest_frequency_cm-1": 567, "optical_frequencies_at_gamma_cm-1": [49, 49, 54, 54, 55, 59, 63, 68, 69, 69, 85, 85, 87, 87, 87, 96, 96, 97, 111, 111, 136, 162, 162, 166, 169, 172, 190, 190, 195, 195, 229, 229, 255, 262, 262, 268, 271, 271, 277, 277, 300, 311, 311, 349, 356, 356, 383, 383, 467, 477, 477, 481, 481, 494, 504, 546, 566], "highest_longitudinal_frequency_at_gamma_cm-1": 567, "frequencies_at_zone_boundary_cm-1": {"q = (0, 0, 3/2)": [26, 26, 34, 34, 46, 54, 56, 61, 61, 62, 68, 68, 85, 85, 86, 86, 89, 95, 99, 99, 99, 107, 107, 111, 166, 166, 167, 171, 186, 186, 192, 199, 199, 226, 226, 259, 261, 261, 272, 272, 278, 279, 279, 311, 311, 330, 349, 357, 357, 383, 383, 478, 478, 480, 480, 495, 496, 528, 545, 567], "q = (1/2, 0, 1/2)": [45, 46, 49, 50, 52, 53, 58, 59, 62, 67, 70, 76, 79, 82, 82, 86, 96, 97, 99, 105, 106, 106, 110, 114, 166, 167, 171, 173, 178, 189, 191, 194, 200, 226, 230, 251, 261, 262, 271, 278, 282, 289, 292, 306, 312, 326, 343, 356, 368, 383, 417, 463, 475, 478, 480, 482, 502, 525, 534, 561], "q = (0, 1/2, 1)": [46, 46, 50, 51, 52, 53, 53, 59, 61, 66, 70, 71, 78, 82, 85, 94, 94, 94, 96, 98, 104, 112, 118, 123, 161, 163, 166, 173, 178, 185, 191, 198, 200, 230, 233, 254, 258, 260, 272, 278, 278, 284, 302, 304, 312, 325, 340, 355, 375, 384, 411, 465, 474, 476, 481, 500, 502, 508, 535, 561]}, "dispersion_cm-1": {"(ζ, 0, 0)": {"ζ = 0": [0, 0, 0, 49, 49, 54, 55, 56, 59, 63, 68, 69, 69, 85, 85, 87, 87, 92, 96, 97, 111, 111, 113, 136, 162, 166, 169, 172, 182, 190, 190, 195, 196, 229, 232, 255, 262, 262, 268, 271, 276, 277, 277, 300, 311, 328, 349, 356, 356, 383, 393, 467, 477, 477, 481, 494, 504, 529, 546, 566], "ζ = 3/4*": [34, 34, 44, 45, 51, 56, 58, 60, 64, 65, 66, 67, 76, 81, 86, 88, 92, 94, 100, 101, 104, 106, 109, 123, 164, 166, 170, 175, 177, 187, 188, 197, 201, 226, 231, 254, 262, 263, 270, 271, 280, 282, 285, 311, 314, 324, 344, 357, 363, 383, 404, 469, 478, 478, 480, 491, 502, 522, 538, 564], "ζ = 3/2": [46, 46, 50, 51, 52, 53, 53, 59, 61, 66, 70, 71, 78, 82, 85, 94, 94, 94, 96, 98, 104, 112, 118, 123, 161, 163, 166, 173, 178, 185, 191, 198, 200, 230, 233, 254, 258, 260, 272, 278, 278, 284, 302, 304, 312, 325, 340, 355, 375, 384, 411, 465, 474, 476, 481, 500, 502, 508, 535, 561]}, "(ζ, ζ, 0)": {"ζ = 0": [0, 0, 0, 49, 49, 54, 55, 56, 59, 63, 68, 69, 69, 85, 85, 87, 87, 92, 96, 97, 111, 111, 113, 136, 162, 166, 169, 172, 182, 190, 190, 195, 196, 229, 232, 255, 262, 262, 268, 271, 276, 277, 277, 300, 311, 328, 349, 356, 356, 383, 393, 467, 477, 477, 481, 494, 504, 529, 546, 566], "ζ = 1/3*": [46, 47, 50, 52, 52, 59, 62, 62, 63, 66, 70, 70, 79, 83, 86, 89, 93, 95, 98, 101, 106, 111, 114, 116, 162, 166, 168, 174, 180, 188, 190, 197, 200, 229, 231, 251, 260, 265, 268, 278, 278, 291, 300, 302, 319, 320, 340, 360, 365, 400, 402, 463, 473, 480, 485, 490, 501, 512, 534, 560], "ζ = 1/2": [46, 46, 50, 51, 52, 53, 53, 59, 61, 66, 70, 71, 78, 82, 85, 94, 94, 94, 96, 98, 104, 112, 118, 123, 161, 163, 166, 173, 178, 185, 191, 198, 200, 230, 233, 254, 258, 260, 272, 278, 278, 284, 302, 304, 312, 325, 340, 355, 375, 384, 411, 465, 474, 476, 481, 500, 502, 508, 535, 561]}, "(0, 0, ζ)": {"ζ = 0": [0, 0, 0, 49, 49, 54, 54, 55, 59, 64, 69, 69, 85, 85, 87, 87, 87, 90, 96, 96, 97, 111, 111, 136, 162, 162, 166, 172, 182, 190, 190, 195, 195, 229, 229, 262, 262, 268, 271, 271, 271, 277, 277, 311, 311, 329, 349, 356, 356, 383, 383, 477, 477, 481, 481, 494, 496, 528, 546, 567], "ζ = 3/4*": [15, 15, 30, 42, 42, 55, 58, 58, 58, 64, 68, 68, 85, 85, 87, 87, 88, 92, 96, 97, 97, 109, 109, 125, 164, 164, 167, 172, 187, 187, 187, 198, 198, 227, 227, 262, 262, 262, 272, 272, 276, 278, 278, 311, 311, 330, 349, 357, 357, 383, 383, 477, 477, 481, 481, 494, 496, 528, 546, 567], "ζ = 3/2": [26, 26, 34, 34, 46, 54, 56, 61, 61, 62, 68, 68, 85, 85, 86, 86, 89, 95, 99, 99, 99, 107, 107, 111, 166, 166, 167, 171, 186, 186, 192, 199, 199, 226, 226, 259, 261, 261, 272, 272, 278, 279, 279, 311, 311, 330, 349, 357, 357, 383, 383, 478, 478, 480, 480, 495, 496, 528, 545, 567]}}, "density_of_states": {"bin_width_cm-1": 40, "percent_of_modes": [2, 20, 17, 1, 14, 4, 10, 7, 5, 3, 1, 5, 6, 2, 2]}, "mean_frequency_cm-1": 223, "mean_frequency_by_element_cm-1": {"Cs": 62, "K": 162, "Li": 362, "Ga": 256, "F": 265}, "debye_temperature_of_the_mean_frequency_K": 428, "widest_gap_cm-1": 46, "branch_groups": [{"branches": 24, "range_cm-1": [0, 136], "kinetic_energy_percent": {"Cs": 50, "F": 38}}, {"branches": 9, "range_cm-1": [161, 201], "kinetic_energy_percent": {"F": 71, "K": 27}}, {"branches": 2, "range_cm-1": [226, 233], "kinetic_energy_percent": {"Li": 49, "F": 25, "Ga": 23}}, {"branches": 11, "range_cm-1": [250, 330], "kinetic_energy_percent": {"F": 83, "Ga": 13}}, {"branches": 3, "range_cm-1": [340, 375], "kinetic_energy_percent": {"F": 93}}, {"branches": 2, "range_cm-1": [383, 417], "kinetic_energy_percent": {"F": 75, "Li": 22}}, {"branches": 8, "range_cm-1": [463, 546], "kinetic_energy_percent": {"F": 76, "Ga": 17}}, {"branches": 1, "range_cm-1": [560, 567], "kinetic_energy_percent": {"Li": 46, "F": 45}}], "zero_point_energy_meV_per_atom": 41.5, "vibrational_free_energy_meV_per_atom": {"50 K": 41, "100 K": 36, "200 K": 18, "298 K": -10, "600 K": -137, "1000 K": -364}, "vibrational_entropy_J_per_K_mol_atoms": {"50 K": 4.8, "100 K": 11.9, "200 K": 23.3, "298 K": 31.6, "600 K": 47.9, "1000 K": 60.4}, "isochoric_heat_capacity_J_per_K_mol_atoms": {"50 K": 7.5, "100 K": 13.3, "200 K": 19.5, "298 K": 22.0, "600 K": 24.1, "1000 K": 24.6}, "isochoric_specific_heat_at_298_K_J_per_g_K": 0.465, "mean_on_site_force_constant_N_per_m": {"Cs": 34, "K": 65, "Li": 61, "Ga": 377, "F": 102}, "rms_displacement_along_one_axis_at_298_K_Å": {"Cs": 0.138, "K": 0.112, "Li": 0.143, "Ga": 0.1, "F": 0.142}, "rms_displacement_along_one_axis_at_0_K_Å": {"Cs": 0.047, "K": 0.055, "Li": 0.091, "Ga": 0.041, "F": 0.07}, "rms_displacement_by_axis_at_298_K_Å": {"Cs": {"c": 0.151, "perpendicular to c": 0.131}, "K": {"c": 0.11, "perpendicular to c": 0.112}, "Li": {"c": 0.114, "perpendicular to c": 0.155}, "Ga": {"c": 0.096, "perpendicular to c": 0.102}, "F": {"c": 0.141, "perpendicular to c": 0.142}}}, "ground_state": {"method": "r²SCAN", "program": "dft", "energy_above_hull_meV_per_atom": 0, "magnetic_order": "none"}, "notes_on_the_results": {"notes": ["The zone's boundary is listed only where a wave doubles the cell. The softest mode there has 51% of its kinetic energy on Cs, 28% on F and 16% on Ga, and moves the atoms mostly perpendicular to c."]}, "run_times": {"this_property": ["r²SCAN single point, 21 runs (20 atoms, 32 k-points): 12 to 30 s each on 4 vCPUs (AMD EPYC), summing to 8.3 min.", "r²SCAN single point, 46 runs (40 atoms, 16 k-points): 13 to 24 s each on 16 vCPUs, summing to 13 min.", "r²SCAN DFPT permittivity and Born charges with their ground state (20 atoms, 32 k-points, further k-points of its own for the field's response): 11 s on 16 vCPUs (AMD EPYC).", "phonopy, phonon spectrum and thermal properties from given force constants (20 atoms): 13 s on 4 vCPUs (Intel Xeon).", "phonopy, phonon density of states from given force constants (20 atoms): 7 s on 4 vCPUs (Intel Xeon).", "phonopy, phonon dispersion from given force constants (20 atoms): 2 s on 4 vCPUs (Intel Xeon).", "Together these used 4.0 vCPU-hours."]}}